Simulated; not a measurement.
{"formula": "Li2NiNpO6", "space_group": "P1", "property": "electric field gradients and quadrupole couplings", "method": {"name": "r²SCAN+U (U = 2.4 eV on Ni and 1 eV on Np)", "program": "our DFT code", "known_error": "In our tests on 74 crystals, none a known magnet or with a U, 83 quadrupole couplings lay typically 10% from the measured ones, but small ones can be far off, and in four salts with nearly degenerate d orbitals Fe's Mössbauer splittings were mostly 1.6 to 3 times too large."}, "notes": ["The gradients are for atoms at rest. Vzz is the tensor's principal value of largest size. A coupling is the size of eQVzz/h, for the isotope's tabulated quadrupole moment Q (Stone, IAEA, INDC(NDS)-0833, 2021). A site's number counts its element's sites in the structure's order.", "Spin–orbit coupling is left out, which can move the gradients at and beside Np. In our tests it moved some heavy elements' by next to nothing, and Bi's in Bi₂Se₃ by over half.", "The gradient at Ni is less sure than the known error says. In our repeats of gradients over 0.3 × 10²¹ V/m² that passed our other checks, our DFT code's and VASP's sizes differed by over a quarter at 17 of 48 sites of Ni and 12 of 44 of Ir, against 4% of all others.", "The gradients are those of the magnetic state, whose order, uneven filling of the orbitals or slight distortion can give a site a gradient or an asymmetry that the structure's symmetry forbids. Where it makes a site's atoms differ, the largest is given. An NQR line leaves out the hyperfine field of that order, which would split it.", "The remaining notes are on the crystal's structure and ground state.", "In our tests on oxides, the gap in r²SCAN with a U missed measured ones by 0.5 eV on average, and was about as often too wide as too narrow.", "r²SCAN+U can choose the wrong magnetic order, or give one to a crystal that really has none."], "caution": "The crystal's structure or ground state is in some doubt; see the notes after the results.", "values": {"sites": {"Li1": {"Vzz_1e21_V_per_m2": 0.165, "asymmetry": 0.47, "Vzz_axis": "at 72° to its shortest bond (to O)", "isotope": "7Li", "quadrupole_coupling_size_MHz": 0.16, "highest_NQR_line_MHz": 0.083}, "Li2": {"Vzz_1e21_V_per_m2": -0.073, "asymmetry": 0.52, "Vzz_axis": "at 14° to its shortest bond (to O)", "isotope": "7Li", "quadrupole_coupling_size_MHz": 0.071, "highest_NQR_line_MHz": 0.037}, "Ni": {"Vzz_1e21_V_per_m2": 1.53, "asymmetry": 0.13, "isotope": "61Ni", "quadrupole_coupling_size_MHz": 5.98, "highest_NQR_line_MHz": 3.0}, "Np": {"Vzz_1e21_V_per_m2": null}, "O1": {"Vzz_1e21_V_per_m2": 8.64, "asymmetry": 0.14, "isotope": "17O", "quadrupole_coupling_size_MHz": 5.35, "highest_NQR_line_MHz": 1.6}, "O2": {"Vzz_1e21_V_per_m2": 8.53, "asymmetry": 0.37, "isotope": "17O", "quadrupole_coupling_size_MHz": 5.28, "highest_NQR_line_MHz": 1.54}, "O3": {"Vzz_1e21_V_per_m2": 8.69, "asymmetry": 0.37, "isotope": "17O", "quadrupole_coupling_size_MHz": 5.38, "highest_NQR_line_MHz": 1.57}, "O4": {"Vzz_1e21_V_per_m2": 8.18, "asymmetry": 0.18, "isotope": "17O", "quadrupole_coupling_size_MHz": 5.06, "highest_NQR_line_MHz": 1.51}, "O5": {"Vzz_1e21_V_per_m2": 5.21, "asymmetry": 0.31, "isotope": "17O", "quadrupole_coupling_size_MHz": 3.23, "highest_NQR_line_MHz": 0.951}, "O6": {"Vzz_1e21_V_per_m2": 5.48, "asymmetry": 0.13, "isotope": "17O", "quadrupole_coupling_size_MHz": 3.39, "highest_NQR_line_MHz": 1.01}}}, "structure": {"cell": {"a": 5.084, "b": 5.11, "c": 5.395, "alpha": 61.63, "beta": 89.44, "gamma": 62.06}, "sites": [["Li", "1a", 0, 0, 0], ["Li", "1a", 0.4445, 0.0345, 0.4801], ["Ni", "1a", 0.2561, 0.4427, 0.8563], ["Np", "1a", 0.754, 0.4467, 0.3553], ["O", "1a", 0.0395, 0.2901, 0.1174], ["O", "1a", 0.1372, 0.3031, 0.6336], ["O", "1a", 0.3725, 0.5517, 0.1074], ["O", "1a", 0.4995, 0.5726, 0.6192], ["O", "1a", 0.6566, 0.9188, 0.1308], ["O", "1a", 0.8536, 0.9749, 0.6048]], "relaxed_in": "r²SCAN+U (U = 2.4 eV on Ni and 1 eV on Np)", "starting_structure": "a calculated one from the Alexandria database"}, "ground_state": {"method": "r²SCAN+U", "program": "our DFT code", "energy_above_hull_meV_per_atom": 140, "magnetic_order": "ferromagnetic"}, "notes_on_the_results": {"notes": ["In 10²¹ V/m², Vzz comes out as +49.3 (asymmetry 0.28) at Np. That isn't given as a value, since the f shell may be partly filled, and this calculation can't be relied on for which of its orbitals are filled.", "The remaining notes are on the crystal's structure and ground state.", "The electrons with a U may settle in several states, and this is the lowest that a search found in this cell."]}, "run_times": {"this_property": ["Our DFT code, r²SCAN+U single point with electric field gradients (10 atoms, 384 k-points, spin-polarised): 84 s on 16 vCPUs (Intel Xeon)."]}}